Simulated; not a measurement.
{"formula": "Co2Si", "space_group": "Pnma", "property": "magnetic moments under pressure", "method": {"name": "r²SCAN, from cells of slightly less and more volume with the shape and atoms relaxed, at 0 K", "program": "dft", "known_error": "In our tests of r²SCAN on three strongly magnetic metals, the net moment's fall with pressure was within 12% of the measured one in two of them, but three times too small in YFe₂, and in 29 crystals whose d ln m/d ln V was 1 or more, another meta-GGA found no magnetic order in half, and typically differed by a factor of two in the rest."}, "notes": ["The remaining notes are on the crystal's structure and ground state.", "r²SCAN puts the magnetic metals Cr, Fe and Co too low in energy beside many of their compounds, so one that has been made can seem unstable, most of all where that element is among its competing phases.", "r²SCAN can give a metal moments that are too large, or that the real one lacks, and can choose the wrong order."], "caution": "The crystal's structure or ground state is in some doubt; see the notes after the results.", "structure": {"cell": {"a": 4.853, "b": 3.705, "c": 6.966}, "sites": [["Co", "4c", 0.0353, 0.25, 0.2211], ["Co", "4c", 0.1727, 0.25, 0.5633], ["Si", "4c", 0.2009, 0.25, 0.8961]], "relaxed_in": "r²SCAN", "starting_structure": "a measured one from the Crystallography Open Database"}, "values": {"log_moment_slope_with_log_volume": 1.49, "hydrostatic_bulk_modulus_GPa": 232}, "ground_state": {"method": "r²SCAN", "program": "dft", "energy_above_hull_meV_per_atom": 4, "magnetic_order": "ferromagnetic"}, "notes_on_the_results": {"notes": ["With 2% less and more volume (steps of 0.02 in ln V), and the shape and atoms relaxed, in the same magnetic order, the pressure changes by +4.85 and −4.41 GPa, which is a bulk modulus of 232 GPa. Each 1% of volume changes a by 0.44%, b by 0.27% and c by 0.29%.", "The integral of the spin density's size, which is 0.67 μB per atom, changes by −3.15% when squeezed and by +2.80% when stretched, so d ln m/d ln V is 1.49. The net moment changes by −0.044 and +0.037 μB per formula unit.", "The remaining notes are on the crystal's structure and ground state.", "Learned potentials relaxed some other structures of this formula and put them higher, and DFT didn't calculate them, so one may still be lower."]}, "run_times": {"this_property": ["r²SCAN relaxation in a fixed cell, 8 runs (12 atoms, 700 k-points, spin-polarised): from 43 s (2 steps) to 3.0 min (3 steps) on 16 vCPUs (AMD EPYC), summing to 11 min."]}}